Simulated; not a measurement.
{"formula": "HfPd3", "space_group": "Pm-3m", "property": "Bader charges", "method": {"name": "r²SCAN, with Bader's analysis of the density", "program": "our DFT code", "known_error": "In our tests on over 100 crystals, our DFT code's and VASP's mean charges of an element differed by 0.01 e in the median, and by about 0.3 e at most, in perchlorates, where our DFT code's match a calculation with all the electrons."}, "notes": ["A Bader charge is not an oxidation state: in a salt it's usually smaller, and in an alloy it also counts how the atoms share the space.", "Our own script averages the atoms' charges, and gives any maximum of the density on a bond between two like atoms of a non-metal or metalloid to those atoms.", "Electrons between the atoms, as in an electride, count as an atom's unless the density has a maximum there.", "The values leave out spin–orbit coupling."], "values": {"mean_charges_e": {"Hf": 1.85, "Pd": -0.62}, "mean_basin_volumes_Å3": {"Hf": 12.4, "Pd": 16.9}}, "structure": {"cell": {"a": 3.981}, "sites": [["Hf", "1a", 0, 0, 0], ["Pd", "3c", 0, 0.5, 0.5]], "relaxed_in": "r²SCAN", "starting_structure": "a calculated one from the Materials Project"}, "ground_state": {"method": "r²SCAN", "program": "our DFT code", "energy_above_hull_meV_per_atom": 16, "magnetic_order": "none"}, "notes_on_the_results": {"notes": ["The remaining notes are on the crystal's structure and ground state.", "The crystal lies 16 meV per atom above another structure of this formula, a measured one (COD 1523506) in space group P6_3/mmc."]}, "run_times": {"this_property": ["Our DFT code, r²SCAN single point with Bader charges (4 atoms, 3,456 k-points): 23 s on 4 vCPUs (Intel Xeon)."]}}